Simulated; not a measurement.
{"formula": "SrLa2Se4", "space_group": "Pnma", "property": "spin–orbit splittings at the band edges", "method": {"name": "r²SCAN with spin–orbit coupling", "program": "dft", "known_error": "In our tests on 11 semiconductors with no atom heavier than tellurium, r²SCAN's split-off energies were typically 5% under the measured ones (in Carrier and Wei, arXiv:cond-mat/0403409), while its gaps are usually too narrow, and its spin splittings have had only one test against measurement (Sakano et al., arXiv:1205.3005)."}, "notes": ["The bands, and so the gap, were made self-consistent with spin–orbit coupling, with no atom moved.", "The crystal has an inversion, which with time reversal keeps every level twofold, so no band's spins are split.", "The remaining notes are on the crystal's structure and ground state.", "The gap in r²SCAN+rVV10 is typically 20 to 30% too narrow, by our tests."], "caution": "The crystal's structure or ground state is in some doubt; see the notes after the results.", "values": {"r²SCAN_gap_without_the_coupling_eV": 1.89, "r²SCAN_gap_with_the_coupling_eV": 1.82, "valence_top_at": "Γ", "conduction_bottom_at": "Γ", "valence_spin_splitting_meV": 0, "valence_spin_splitting_coefficient_α_eV_Å": 0, "conduction_spin_splitting_meV": 0, "conduction_spin_splitting_coefficient_α_eV_Å": 0}, "structure": {"cell": {"a": 12.25, "b": 4.391, "c": 15.452}, "sites": [["Sr", "4c", 0.2348, 0.25, 0.1583], ["La", "4c", 0.393, 0.25, 0.3993], ["La", "4c", 0.4384, 0.25, 0.8915], ["Se", "4c", 0.1577, 0.25, 0.5111], ["Se", "4c", 0.2283, 0.25, 0.8039], ["Se", "4c", 0.4361, 0.25, 0.5893], ["Se", "4c", 0.4902, 0.25, 0.2168]], "relaxed_in": "r²SCAN+rVV10", "starting_structure": "a guess, made by putting other elements into another crystal's structure, and relaxing or resizing it with learned potentials"}, "ground_state": {"method": "r²SCAN+rVV10", "program": "dft", "energy_above_hull_meV_per_atom": 55, "magnetic_order": "none"}, "notes_on_the_results": {"notes": ["Without the coupling, neither edge is a threefold level that lies clear of the other bands, so no split-off energy is given.", "The remaining notes are on the crystal's structure and ground state.", "The crystal lies 55 meV per atom above another structure of this formula, one from the Materials Project in space group I-42d."]}, "run_times": {"this_property": ["r²SCAN single point (28 atoms, 12 k-points): 30 s on 4 vCPUs (Intel Xeon).", "r²SCAN single point (28 atoms, 60 k-points): 30 s on 16 vCPUs (Intel Xeon).", "r²SCAN single point with band energies (28 atoms, 12 k-points, bands at 36 k-points): 14 s on 16 vCPUs (AMD EPYC).", "r²SCAN single point with band energies (28 atoms, 12 k-points, bands at 4 k-points): 49 s on 4 vCPUs (Intel Xeon).", "r²SCAN+SOC single point with band energies (28 atoms, 12 k-points, with a search for the band edges over many further k-points): 86 s on 16 vCPUs (Intel Xeon).", "Together these used 40 vCPU-minutes."]}}